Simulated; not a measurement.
{"formula": "Pd3Sn", "space_group": "Pm-3m", "property": "Seebeck coefficient against doping and temperature", "of": {"carriers": "electrons"}, "method": {"name": "Boltzmann equation at a constant relaxation time, on r²SCAN's bands with spin–orbit coupling", "program": "The DFT code and BoltzTraP2 26.3.1", "known_error": "In our tests on six undoped semimetals at 300 K, it had the wrong sign in four, and missed the measured coefficients by 9 to 177 μV/K. In later tests with the DFT code on ScAs and WSi₂, whose bands overlap by over 1 eV, it had the right signs, and missed their small coefficients by up to 7 μV/K. Our only test on a doped crystal whose bands overlap by over 0.1 eV in r²SCAN was Cu₃SbSe₄, which is really a semiconductor, and there it missed measured coefficients by up to 340 μV/K."}, "notes": ["Each mass is that of one parabolic band with as many electrons and the same conductivity or Seebeck coefficient. Those are of the electrons alone, and count the undoped crystal's own among them.", "While one sign of carrier conducts, the coefficient depends on how the relaxation time changes with energy, and not on its length. The second set of values has scattering in proportion to the density of states, which in doped crystals missed measurements by more, nearly always falling short, and sometimes had the wrong sign. Among undoped semimetals it had the measured sign in CoSi, NbP, NbAs, TaAs and ScAs, but on r²SCAN's bands not in Fe₂VAl.", "Doping only moves the Fermi level in the static crystal's bands, which is crude at 10²¹ per cm³. Phonon drag and polarons are left out, and whether the crystal can be so doped or so heated isn't calculated."], "caution": "Some of these results are doubtful; see the notes after them.", "values": {"net_doping_per_cm3": [1e+18, 1e+19, 1e+20, 1e+21], "seebeck_coefficient_microvolt_per_K": {"300 K": [43, 43, 42, 1], "600 K": [63, 63, 61, 5], "900 K": [61, 61, 58, -1]}, "seebeck_coefficient_with_scattering_by_density_of_states_microvolt_per_K": {"300 K": [-32, -32, -31, -11], "600 K": [-45, -45, -43, -22], "900 K": [-47, -47, -46, -29]}, "conductivity_over_relaxation_time_1e18_per_ohm_m_s": {"300 K": [94, 94, 90, 57], "600 K": [90, 90, 87, 65], "900 K": [91, 91, 89, 77]}, "undoped_seebeck_coefficient_microvolt_per_K": {"300 K": 43, "600 K": 63, "900 K": 61}, "undoped_seebeck_coefficient_with_scattering_by_density_of_states_microvolt_per_K": {"300 K": -32, "600 K": -45, "900 K": -48}, "undoped_conductivity_over_relaxation_time_1e18_per_ohm_m_s": {"300 K": 94, "600 K": 90, "900 K": 91}, "undoped_carriers_of_each_sign_per_cm3": {"300 K": 6.1e+20, "600 K": 7e+20, "900 K": 8.4e+20}, "fermi_level_above_the_conduction_band_bottom_eV": {"300 K": [0.36, 0.36, 0.37, 0.51], "600 K": [0.39, 0.39, 0.4, 0.52], "900 K": [0.43, 0.43, 0.44, 0.55]}, "conductivity_mass_in_electron_masses": {"300 K": [0.65, 0.65, 0.65, 0.63], "600 K": [0.64, 0.64, 0.64, 0.62], "900 K": [0.63, 0.63, 0.63, 0.6]}, "seebeck_mass_in_electron_masses": {"300 K": [0.75, 0.75, 0.75, 0.83], "600 K": [0.79, 0.79, 0.79, 0.92], "900 K": [0.89, 0.89, 0.9, 1.1]}, "highest_power_factor_over_relaxation_time_1e10_W_per_m_K2_s": {"900 K": 0.007}, "doping_at_that_power_factor_per_cm3": {"900 K": 1e+21}, "seebeck_coefficient_at_that_power_factor_microvolt_per_K": {"900 K": -1}, "overlap_of_these_bands_eV": 0.62}, "structure": {"cell": {"a": 4.002}, "sites": [["Pd", "3c", 0, 0.5, 0.5], ["Sn", "1a", 0, 0, 0]], "relaxed_in": "r²SCAN", "starting_structure": "a measured one from the Crystallography Open Database"}, "ground_state": {"method": "r²SCAN", "program": "dft", "energy_above_hull_meV_per_atom": 0, "magnetic_order": "none"}, "notes_on_the_results": {"notes": ["The undoped crystal's own electrons and holes change the coefficient by 10 μV/K or more up to 10²¹ per cm³ at 300 K, up to 10²¹ at 600 K and up to 10²¹ at 900 K, and the second set's often at heavier doping and lower temperature too. Those values, of which some even have their sign reversed, hang on the overlap, and on giving electrons and holes the same relaxation time.", "The bands have an overlap of 0.62 eV, against an overlap of 0.70 eV without spin–orbit coupling. A narrow gap or an overlap can change much with the method, and these results with it.", "Within 0.3 eV of their bottom, the conduction bands have minima at R (one valley). Valleys with a barrier of under 15 meV between them count as one.", "BoltzTraP2 interpolated the bands from 668 k-points that symmetry leaves distinct, and misses further points in and around the overlap by about 2 meV.", "If the real crystal has a gap, even HSE06 may leave it too narrow or closed, since the structure was relaxed without one, which can move the bonds that set it.", "The undoped values hang on the overlap, and the coefficient above all on the assumption that electrons and holes have the same relaxation time. At 300, 600 and 900 K the two sets disagree even in its sign, so the bands alone don't settle it.", "The highest power factor is sought among the dopings of 10¹⁷ to 10²¹ per cm³ that give the coefficient the carriers' own sign, and leave the Fermi level within 0.5 eV of the overlap. At 900 K it is still rising at one of those limits. At 300 and 600 K there is no such doping. At 900 K its coefficient is under 100 μV/K in size, so the carriers' own conduction of heat would leave a poor thermoelectric.", "The remaining notes are on the crystal's structure and ground state.", "Learned potentials relaxed some other structures of this formula and put them higher, and DFT didn't calculate them, so one may still be lower."]}, "run_times": {"this_property": ["r²SCAN+SOC single point with band energies (4 atoms, 864 k-points, bands at 35 k-points): 11 s on 4 vCPUs (AMD EPYC).", "r²SCAN+SOC single point with band energies, 3 runs (4 atoms, 864 k-points): from 9 s (bands at 184 k-points) to 12 s (bands at 244 k-points) on 16 vCPUs (AMD EPYC), summing to 31 s.", "BoltzTraP2, band interpolation and Boltzmann transport (4 atoms, 10 bands, 668 irreducible k-points): 46 s on 4 vCPUs (Intel Xeon).", "BoltzTraP2, band interpolation and search for valleys (4 atoms, 10 bands, 668 irreducible k-points): 41 s on 4 vCPUs (Intel Xeon).", "Together these used 15 vCPU-minutes."]}}